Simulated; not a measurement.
{"material": "La₂Ni₃ on GaN(000-1)", "family": "contacts to nitride semiconductors", "design": {"semiconductor": "GaN", "face": "(000-1)", "contact": "La2Ni3"}, "name": "La₂Ni₃ on GaN(000-1)", "semiconductor": "GaN", "semiconductor_face": "(000-1)", "contact": "La2Ni3", "contact_structure": "relaxed from COD 1540869", "contact_space_group": "Cmce", "spin": "none, so any magnetic order is left out", "terminating_element": null, "segregated_element": null, "method": "Periodic cells of alternating semiconductor and contact, each with two interfaces and its own orientation of the contact, which takes the strain. The learned potential PET-MAD chose each cell's endings and arrangement. Our DFT code then relaxed all but the semiconductor's middle in r²SCAN (PAW, 480 eV). A barrier joins r²SCAN's Fermi level to the bulk's HSE06 band edges through the electrostatic potential in that middle, with spin–orbit coupling in the valence edge. It is the named face's, and the interface energy is the mean of that face's and the opposite one's. The interface energy is against the bulk semiconductor and the strained contact, whose strain energy is the learned potential's, at the chemical potentials given, which are in the middle of any range that is left free, and against the pure element for any added atoms. That with no reservoir has each cell at the potentials that favour it least, of those that the two crystals allow. A relaxation has settled once its forces are under 0.12 eV/Å and the next step promises under 0.03 eV, or once they are under 0.35 eV/Å and two steps have gained under 0.03 eV.", "check_against_measurements": {"summary": "This method failed its comparison with measurements on such contacts. Against published electron barriers of 13 contacts on GaN and AlN, it was 1.16 eV off (root mean square), though studies of n-type and p-type layers differ by more than that among themselves. Within one study, the difference between two contacts was 1.00 eV off, which is worse than the 0.42 eV of predicting none. AlGaN₂, BN, most compounds and interface energies are unchecked. That comparison came before the search was made to favour stoichiometric faces, and a rerun of most of its cases was still worse than predicting none. The calculated gaps of GaN and AlN are 3.15 and 5.61 eV, against a measured 3.43 (Liu et al., MRS Proceedings) and 6.02 (Physical Review B 82, 075208, 2010). So these values are this method's, and aren't known to be a real contact's.", "properties": {}}, "notes": ["on this polar face the barrier is rough, as the potential's slope in the semiconductor's middle is followed in a straight line to the face", "every interface is clean and at 0 K; the search lets the outer 3 to 4 Å of each crystal mix, which for a reactive metal can take up most or all of the contact, as that may be only 11 Å thick", "the search is short and can miss the lowest arrangement, and the barriers have no image lowering or band bending", "the k-mesh is shifted to leave out the zone's centre, so states at a band's very edge aren't sampled; a negative barrier means that the Fermi level lies in the band, and its size is rough", "VASP supplied the band edges' small steps from the k-mesh to the true extrema, and the spin–orbit shift", "in choosing the cells, any more or less N than a stoichiometric face has was priced at whichever end of the semiconductor's range of chemical potentials favours it least", "the search could add or remove outer atoms, so the element that meets the contact needn't be the one that usually ends this face"], "caution": "Some of these results are doubtful; see the notes after them.", "electron_barrier_eV": 0.78, "hole_barrier_eV": 2.37, "hse06_band_gap_eV": 3.15, "interface_energy_J_per_m2": 0.23, "interface_energy_with_no_reservoir_J_per_m2": 0.76, "values_are": "means over the cells", "cells_without_a_result": 0, "barrier_standard_error_eV": 0.27, "barrier_standard_error_is": "from the 0.27 eV by which such a contact's cells usually scatter", "chemical_potentials_against_the_elements_eV": {"Ga": -0.65, "N": -0.65, "La": -0.34, "Ni": -0.23}, "cells": [{"contact_face": "(001)", "contact_strains_percent": [5.3, -6.7], "area_angstrom2": 70.4, "formula": "Ga64La32N69Ni42", "electron_barrier_eV": 0.78, "hole_barrier_eV": 2.37, "interface_energy_J_per_m2": 0.23, "rough_electron_barrier_at_the_opposite_face_eV": 1.81, "depth_of_the_deepest_atom_whose_bonding_differs_from_the_bulks_angstrom": 5.2, "k_mesh": [6, 2, 1], "largest_force_eV_per_angstrom": 0.057, "relaxation_settled": true, "thickest_mixed_layer_angstrom": 1.9, "contact_atoms": 74, "contact_atoms_over_3.6_angstrom_from_the_semiconductors": 50, "structure_from_the_learned_potential": {"lattice_angstrom": [[4.783, 2.761, 0.0], [-6.377, 11.045, 0.0], [-4.097, 3.059, 43.182]], "species": ["Ni", "Ni", "Ni", "La", "La", "Ni", "La", "Ni", "Ni", "Ni", "Ni", "Ni", "N", "N", "N", "La", "La", "La", "N", "La", "Ga", "Ga", "N", "Ga", "N", "N", "N", "N", "N", "N", "N", "Ga", "Ga", "Ga", "Ga", "Ga", "Ga", "Ga", "Ga", "Ga", "Ga", "Ga", "Ga", "Ga", "N", "N", "N", "N", "N", "N", "N", "N", "Ga", "Ga", "Ga", "Ga", "Ga", "Ga", "Ga", "Ga", "N", "N", "N", "N", "N", "N", "N", "N", "Ga", "Ga", "Ga", "Ga", "Ga", "Ga", "Ga", "Ga", "N", "N", "N", "N", "N", "N", "N", "N", "Ga", "Ga", "Ga", "Ga", "Ga", "Ga", "Ga", "Ga", "N", "N", "N", "N", "N", "N", "N", "N", "Ga", "Ga", "Ga", "Ga", "Ga", "Ga", "Ga", "Ga", "N", "N", "N", "N", "N", "N", "N", "N", "Ga", "Ga", "Ga", "Ga", "Ga", "Ga", "Ga", "Ga", "N", "N", "N", "N", "N", "N", "N", "N", "Ga", "Ga", "Ga", "Ga", "Ga", "Ga", "Ga", "Ga", "N", "N", "N", "N", "N", "N", "N", "N", "La", "La", "La", "La", "N", "Ni", "Ni", "Ni", "Ni", "Ni", "Ni", "La", "La", "La", "Ni", "Ni", "Ni", "La", "La", "La", "Ni", "Ni", "Ni", "Ni", "Ni", "Ni", "La", "La", "La", "Ni", "Ni", "Ni", "La", "La", "La", "Ni", "Ni", "Ni", "Ni", "Ni", "Ni", "La", "La", "La", "Ni", "Ni", "Ni", "La", "La", "La", "Ni", "Ni", "Ni", "Ni", "Ni", "Ni", "La", "La", "La"], "cartesian_positions_angstrom": [[3.99, 2.493, -15.227], [0.546, 5.542, -14.789], [-3.857, 7.847, -14.663], [1.488, 2.834, -14.005], [-2.25, 5.325, -13.812], [-3.287, 9.776, -13.155], [-1.449, 11.862, -12.893], [-0.551, 1.026, -13.271], [2.35, 5.212, -13.037], [-2.885, 7.67, -12.507], [0.329, 6.519, -12.502], [-4.605, 11.568, -12.44], [0.505, 1.698, -11.868], [2.042, 6.599, -11.851], [-1.34, 6.903, -11.923], [-0.378, 3.752, -11.065], [-0.179, 9.186, -10.902], [3.889, 3.042, -10.318], [-1.245, 11.797, -10.302], [-3.632, 10.101, -10.2], [1.632, 6.395, -9.858], [-1.637, 6.61, -9.898], [-0.031, 5.555, -9.414], [-1.361, 11.827, -8.273], [1.555, 8.346, -9.462], [-1.638, 2.42, -9.497], [-1.947, 8.492, -9.491], [4.794, 2.885, -7.678], [-3.003, 10.963, -7.631], [1.585, 3.103, -7.535], [-4.504, 8.172, -7.556], [1.607, 1.234, -8.274], [0.22, 4.609, -7.751], [3.19, 4.409, -7.7], [0.941, 9.005, -7.738], [-2.539, 8.886, -7.672], [-4.76, 8.275, -5.546], [-3.167, 11.053, -5.602], [-3.221, 5.522, -5.502], [-1.595, 8.295, -5.519], [-1.583, 2.745, -5.528], [-0.026, 5.491, -5.496], [0.011, 0.005, -5.615], [1.587, 2.792, -5.535], [-1.578, 11.975, -4.945], [-4.772, 11.972, -4.956], [-0.024, 9.223, -4.828], [-3.214, 9.238, -4.855], [1.587, 6.437, -4.882], [-1.601, 6.442, -4.872], [3.205, 3.638, -4.856], [-0.005, 3.649, -4.822], [-1.594, 11.965, -2.917], [-4.783, 11.965, -2.917], [0.0, 9.204, -2.917], [-3.188, 9.204, -2.917], [1.594, 6.443, -2.917], [-1.594, 6.443, -2.917], [3.188, 3.682, -2.917], [0.0, 3.682, -2.917], [-4.783, 8.284, -2.277], [-3.188, 11.045, -2.277], [-3.188, 5.522, -2.277], [-1.594, 8.284, -2.277], [-1.594, 2.761, -2.277], [0.0, 5.522, -2.277], [0.0, 0.0, -2.277], [1.594, 2.761, -2.277], [-4.783, 8.284, -0.32], [-3.188, 11.045, -0.32], [-3.188, 5.522, -0.32], [-1.594, 8.284, -0.32], [-1.594, 2.761, -0.32], [0.0, 5.522, -0.32], [0.0, 0.0, -0.32], [1.594, 2.761, -0.32], [-1.594, 11.965, 0.32], [-4.783, 11.965, 0.32], [0.0, 9.204, 0.32], [-3.188, 9.204, 0.32], [1.594, 6.443, 0.32], [-1.594, 6.443, 0.32], [3.188, 3.682, 0.32], [0.0, 3.682, 0.32], [-1.594, 11.965, 2.277], [-4.783, 11.965, 2.277], [0.0, 9.204, 2.277], [-3.188, 9.204, 2.277], [1.594, 6.443, 2.277], [-1.594, 6.443, 2.277], [3.188, 3.682, 2.277], [0.0, 3.682, 2.277], [-4.783, 8.284, 2.917], [-3.188, 11.045, 2.917], [-3.188, 5.522, 2.917], [-1.594, 8.284, 2.917], [-1.594, 2.761, 2.917], [0.0, 5.522, 2.917], [0.0, 0.0, 2.917], [1.594, 2.761, 2.917], [-4.78, 8.29, 4.862], [-3.187, 11.047, 4.868], [-3.19, 5.525, 4.864], [-1.597, 8.29, 4.862], [-1.59, 2.763, 4.862], [0.002, 5.522, 4.864], [-0.0, 0.002, 4.868], [1.594, 2.765, 4.865], [-1.591, 11.964, 5.513], [-4.783, 11.968, 5.509], [-0.005, 9.212, 5.507], [-3.188, 9.205, 5.523], [1.598, 6.442, 5.502], [-1.594, 6.448, 5.501], [3.186, 3.686, 5.51], [0.0, 3.682, 5.517], [-1.591, 6.455, 7.438], [1.602, 6.428, 7.442], [-0.009, 9.226, 7.445], [1.591, 0.931, 7.453], [3.18, 3.696, 7.455], [-1.589, 11.958, 7.457], [-3.186, 9.205, 7.472], [0.003, 3.679, 7.468], [1.582, 8.284, 8.048], [-0.007, 5.532, 8.082], [4.77, 2.759, 8.078], [-3.194, 11.051, 8.095], [1.604, 2.765, 8.116], [-1.58, 8.287, 8.115], [3.192, 5.528, 8.129], [-4.777, 8.29, 8.142], [1.552, 8.229, 9.946], [-0.042, 5.55, 10.007], [-1.639, 13.771, 9.994], [-3.24, 11.091, 10.023], [1.618, 2.742, 10.064], [-1.561, 8.253, 10.051], [-1.54, 2.802, 10.09], [-4.733, 8.331, 10.098], [0.05, 3.722, 10.732], [-1.655, 6.409, 10.697], [1.545, 0.904, 10.712], [1.579, 6.454, 10.756], [-3.121, 9.229, 10.753], [-1.61, 11.96, 10.784], [3.198, 3.712, 10.841], [0.029, 9.229, 10.854], [1.397, 4.698, 12.514], [-1.786, 10.152, 12.49], [-2.866, 6.244, 12.736], [0.338, 0.737, 12.831], [0.13, 2.741, 14.252], [-4.689, 9.91, 14.791], [-0.626, 7.545, 14.633], [-2.663, 8.744, 14.823], [3.219, 4.888, 14.686], [1.852, 3.002, 14.803], [1.454, 6.483, 14.928], [-0.719, 4.723, 15.662], [-3.105, 12.19, 15.498], [0.144, 9.889, 15.842], [-1.867, 7.303, 16.72], [-5.631, 9.709, 16.919], [1.981, 4.442, 16.687], [0.962, 7.097, 17.495], [0.019, 1.406, 16.76], [-2.965, 9.719, 17.666], [-1.444, 5.725, 18.535], [2.167, 2.804, 18.446], [-0.527, 11.059, 18.823], [0.384, 4.315, 18.518], [-2.465, 12.394, 18.65], [-3.365, 7.049, 18.662], [2.971, 5.371, 19.528], [-5.041, 11.146, 19.944], [-0.981, 8.324, 19.942], [0.145, 5.86, 20.431], [3.412, 2.644, 20.64], [-3.763, 8.411, 20.686], [-2.649, 5.679, 21.213], [0.895, 3.298, 21.234], [-1.789, 11.164, 21.434], [-0.362, 7.136, 22.523], [3.449, 4.454, 22.365], [-4.19, 9.8, 22.629], [1.551, 5.786, 22.414], [0.312, 0.11, 22.548], [-2.254, 8.52, 22.603], [-0.897, 4.371, 23.734], [2.637, 1.745, 23.604], [0.281, 9.867, 23.897], [-1.705, 7.285, 24.558], [1.898, 4.251, 24.367], [-5.806, 9.615, 24.451], [0.956, 6.712, 25.181], [-0.206, 1.226, 25.248], [-3.106, 10.028, 25.458], [-1.714, 5.463, 26.194], [2.068, 2.696, 26.392], [-0.362, 11.323, 26.585], [0.223, 4.015, 26.219], [-2.282, 12.6, 26.569], [-3.258, 7.179, 26.462], [2.722, 5.454, 27.766], [-5.049, 11.479, 28.472], [-0.812, 8.31, 27.435]]}, "structure_relaxed_in_r2scan": {"lattice_angstrom": [[4.783, 2.761, 0.0], [-6.377, 11.045, 0.0], [-4.002, 2.957, 43.439]], "species": ["Ni", "Ni", "Ni", "La", "La", "Ni", "La", "Ni", "Ni", "Ni", "Ni", "Ni", "N", "N", "N", "La", "La", "La", "N", "La", "Ga", "Ga", "N", "Ga", "N", "N", "N", "N", "N", "N", "N", "Ga", "Ga", "Ga", "Ga", "Ga", "Ga", "Ga", "Ga", "Ga", "Ga", "Ga", "Ga", "Ga", "N", "N", "N", "N", "N", "N", "N", "N", "Ga", "Ga", "Ga", "Ga", "Ga", "Ga", "Ga", "Ga", "N", "N", "N", "N", "N", "N", "N", "N", "Ga", "Ga", "Ga", "Ga", "Ga", "Ga", "Ga", "Ga", "N", "N", "N", "N", "N", "N", "N", "N", "Ga", "Ga", "Ga", "Ga", "Ga", "Ga", "Ga", "Ga", "N", "N", "N", "N", "N", "N", "N", "N", "Ga", "Ga", "Ga", "Ga", "Ga", "Ga", "Ga", "Ga", "N", "N", "N", "N", "N", "N", "N", "N", "Ga", "Ga", "Ga", "Ga", "Ga", "Ga", "Ga", "Ga", "N", "N", "N", "N", "N", "N", "N", "N", "Ga", "Ga", "Ga", "Ga", "Ga", "Ga", "Ga", "Ga", "N", "N", "N", "N", "N", "N", "N", "N", "La", "La", "La", "La", "N", "Ni", "Ni", "Ni", "Ni", "Ni", "Ni", "La", "La", "La", "Ni", "Ni", "Ni", "La", "La", "La", "Ni", "Ni", "Ni", "Ni", "Ni", "Ni", "La", "La", "La", "Ni", "Ni", "Ni", "La", "La", "La", "Ni", "Ni", "Ni", "Ni", "Ni", "Ni", "La", "La", "La", "Ni", "Ni", "Ni", "La", "La", "La", "Ni", "Ni", "Ni", "Ni", "Ni", "Ni", "La", "La", "La"], "cartesian_positions_angstrom": [[3.815, 2.378, -15.342], [0.501, 5.551, -14.791], [-3.878, 7.939, -14.762], [1.461, 2.828, -13.989], [-2.334, 5.37, -13.775], [-3.406, 9.836, -13.237], [-1.426, 11.826, -12.873], [-0.617, 0.963, -13.384], [2.291, 5.23, -13.064], [-2.766, 7.767, -12.649], [0.26, 6.527, -12.535], [-4.692, 11.55, -12.391], [0.354, 1.656, -11.931], [1.985, 6.629, -11.881], [-1.38, 6.888, -11.886], [-0.387, 3.706, -11.07], [-0.178, 9.212, -10.856], [3.92, 3.023, -10.259], [-1.242, 11.686, -10.311], [-3.624, 10.154, -10.05], [1.598, 6.378, -9.884], [-1.655, 6.585, -9.907], [-0.062, 5.525, -9.438], [-1.332, 11.75, -8.264], [1.518, 8.327, -9.466], [-1.701, 2.382, -9.524], [-1.975, 8.463, -9.511], [4.747, 2.928, -7.677], [-2.92, 10.846, -7.62], [1.527, 3.178, -7.49], [-4.458, 8.142, -7.552], [1.455, 1.422, -8.376], [0.163, 4.664, -7.74], [3.144, 4.417, -7.697], [0.964, 8.97, -7.728], [-2.477, 8.84, -7.661], [-4.745, 8.272, -5.541], [-3.154, 11.046, -5.624], [-3.21, 5.515, -5.494], [-1.582, 8.282, -5.501], [-1.583, 2.755, -5.527], [-0.032, 5.506, -5.495], [0.011, 0.018, -5.63], [1.581, 2.808, -5.523], [-1.568, 11.98, -4.951], [-4.762, 11.975, -4.965], [-0.016, 9.219, -4.821], [-3.2, 9.236, -4.848], [1.588, 6.436, -4.87], [-1.605, 6.442, -4.851], [3.207, 3.648, -4.846], [-0.013, 3.662, -4.812], [-1.594, 11.965, -2.917], [-4.783, 11.965, -2.917], [0.0, 9.204, -2.917], [-3.188, 9.204, -2.917], [1.594, 6.443, -2.917], [-1.594, 6.443, -2.917], [3.188, 3.682, -2.917], [0.0, 3.682, -2.917], [-4.783, 8.284, -2.277], [-3.188, 11.045, -2.277], [-3.188, 5.522, -2.277], [-1.594, 8.284, -2.277], [-1.594, 2.761, -2.277], [0.0, 5.522, -2.277], [0.0, 0.0, -2.277], [1.594, 2.761, -2.277], [-4.783, 8.284, -0.32], [-3.188, 11.045, -0.32], [-3.188, 5.522, -0.32], [-1.594, 8.284, -0.32], [-1.594, 2.761, -0.32], [0.0, 5.522, -0.32], [0.0, 0.0, -0.32], [1.594, 2.761, -0.32], [-1.594, 11.965, 0.32], [-4.783, 11.965, 0.32], [0.0, 9.204, 0.32], [-3.188, 9.204, 0.32], [1.594, 6.443, 0.32], [-1.594, 6.443, 0.32], [3.188, 3.682, 0.32], [0.0, 3.682, 0.32], [-1.594, 11.965, 2.277], [-4.783, 11.965, 2.277], [0.0, 9.204, 2.277], [-3.188, 9.204, 2.277], [1.594, 6.443, 2.277], [-1.594, 6.443, 2.277], [3.188, 3.682, 2.277], [0.0, 3.682, 2.277], [-4.783, 8.284, 2.917], [-3.188, 11.045, 2.917], [-3.188, 5.522, 2.917], [-1.594, 8.284, 2.917], [-1.594, 2.761, 2.917], [0.0, 5.522, 2.917], [0.0, 0.0, 2.917], [1.594, 2.761, 2.917], [-4.782, 8.291, 4.863], [-3.189, 11.046, 4.869], [-3.192, 5.525, 4.864], [-1.598, 8.29, 4.862], [-1.59, 2.764, 4.862], [-0.0, 5.522, 4.864], [-0.003, 0.002, 4.867], [1.592, 2.765, 4.866], [-1.592, 11.966, 5.515], [-4.785, 11.968, 5.509], [-0.005, 9.214, 5.506], [-3.189, 9.206, 5.524], [1.597, 6.443, 5.502], [-1.596, 6.45, 5.5], [3.187, 3.687, 5.51], [0.001, 3.684, 5.518], [-1.592, 6.457, 7.441], [1.602, 6.43, 7.444], [-0.012, 9.228, 7.449], [1.589, 0.93, 7.456], [3.18, 3.696, 7.458], [-1.591, 11.961, 7.464], [-3.188, 9.208, 7.48], [0.002, 3.682, 7.474], [1.581, 8.288, 8.046], [-0.006, 5.536, 8.079], [4.77, 2.762, 8.083], [-3.195, 11.054, 8.095], [1.602, 2.764, 8.109], [-1.582, 8.289, 8.113], [3.191, 5.528, 8.123], [-4.78, 8.291, 8.14], [1.55, 8.228, 9.948], [-0.04, 5.557, 10.02], [-1.643, 13.78, 10.01], [-3.246, 11.09, 10.037], [1.611, 2.731, 10.069], [-1.566, 8.26, 10.066], [-1.545, 2.801, 10.1], [-4.74, 8.332, 10.115], [0.046, 3.727, 10.712], [-1.658, 6.412, 10.694], [1.537, 0.902, 10.722], [1.581, 6.455, 10.745], [-3.128, 9.234, 10.742], [-1.617, 11.964, 10.782], [3.194, 3.707, 10.829], [0.026, 9.227, 10.841], [1.411, 4.633, 12.512], [-1.804, 10.176, 12.523], [-2.889, 6.23, 12.72], [0.346, 0.615, 12.892], [0.073, 2.738, 14.116], [-4.702, 9.725, 14.796], [-0.588, 7.484, 14.613], [-2.596, 8.714, 14.757], [3.26, 4.734, 14.739], [1.796, 2.864, 14.728], [1.482, 6.383, 14.946], [-0.76, 4.655, 15.508], [-3.194, 12.199, 15.723], [0.105, 9.938, 15.736], [-1.93, 7.194, 16.623], [-5.584, 9.734, 16.959], [1.856, 4.333, 16.664], [0.918, 7.021, 17.411], [-0.112, 1.452, 16.934], [-2.897, 9.514, 17.64], [-1.448, 5.714, 18.503], [2.266, 2.904, 18.527], [-0.528, 11.058, 18.888], [0.318, 4.227, 18.569], [-2.447, 12.383, 18.701], [-3.405, 6.986, 18.684], [2.815, 5.527, 19.691], [-4.863, 11.044, 19.89], [-0.947, 8.229, 19.956], [0.016, 5.7, 20.535], [3.645, 2.831, 20.588], [-3.704, 8.472, 20.778], [-2.765, 5.882, 21.345], [1.01, 3.119, 21.249], [-1.703, 11.227, 21.517], [-0.317, 7.146, 22.59], [3.46, 4.409, 22.474], [-4.106, 9.828, 22.8], [1.533, 5.725, 22.458], [0.352, 0.07, 22.631], [-2.172, 8.57, 22.728], [-0.921, 4.399, 23.665], [2.732, 1.726, 23.831], [0.285, 9.979, 24.086], [-1.728, 7.216, 24.651], [1.905, 4.232, 24.423], [-5.674, 9.784, 24.709], [0.925, 6.692, 25.255], [-0.194, 1.306, 25.393], [-2.933, 9.929, 25.675], [-1.79, 5.378, 26.336], [2.14, 2.86, 26.537], [-0.313, 11.44, 26.841], [0.179, 4.005, 26.193], [-2.386, 12.476, 26.707], [-3.272, 7.159, 26.664], [2.62, 5.442, 27.964], [-5.008, 11.372, 28.474], [-0.771, 8.166, 27.688]]}}], "notes_on_the_results": {"notes": ["in its cell the two crystals have mixed, so the interface isn't abrupt: the barrier there is that of the mixed layer found, and not of the contact's own crystal and face, and the interface energy includes the heat of that reaction, as far as this thin cell and short search let it go", "the search could add or remove atoms at the chemical potentials given, as if from a reservoir, and the interface energy includes what that gained; had the two crystals been their only source, with pure elements left over, the same cells would give 0.76 J/m², or less if those elements reacted in turn"]}, "run_times": ["structure search with the learned potential PET-MAD (207 atoms): 609 s on 16 vCPUs (Intel Xeon).", "r²SCAN relaxation in our DFT code (207 atoms): 618 s on 16 vCPUs (AMD EPYC).", "r²SCAN single point in our DFT code (207 atoms): 1,278 s on 60 vCPUs (Intel Xeon)."]}